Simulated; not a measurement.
{"formula": "ZrTaAl", "space_group": "Imma", "property": "Bader charges", "method": {"name": "r²SCAN, with Bader's analysis of the density", "program": "our DFT code", "known_error": "In our tests on over 100 crystals, our DFT code's and VASP's mean charges of an element differed by 0.01 e in the median, and by about 0.3 e at most, in perchlorates, where our DFT code's match a calculation with all the electrons."}, "notes": ["A Bader charge is not an oxidation state: in a salt it's usually smaller, and in an alloy it also counts how the atoms share the space.", "Our own script averages the atoms' charges, and gives any maximum of the density on a bond between two like atoms of a non-metal or metalloid to those atoms.", "Electrons between the atoms, as in an electride, count as an atom's unless the density has a maximum there.", "The values leave out spin–orbit coupling."], "values": {"mean_charges_e": {"Zr": 1.21, "Ta": -0.95, "Al": -0.26}, "mean_basin_volumes_Å3": {"Zr": 16.8, "Ta": 23.8, "Al": 16.9}}, "structure": {"cell": {"a": 5.323, "b": 5.45, "c": 7.933}, "sites": [["Zr", "4e", 0, 0.25, 0.617], ["Ta", "4c", 0.25, 0.25, 0.25], ["Al", "4a", 0, 0, 0]], "relaxed_in": "r²SCAN", "starting_structure": "a calculated one from the Alexandria database"}, "ground_state": {"method": "r²SCAN", "program": "our DFT code", "energy_above_hull_meV_per_atom": 80, "magnetic_order": "none"}, "run_times": {"this_property": ["Our DFT code, r²SCAN single point with Bader charges (6 atoms, 784 k-points): 32 s on 4 vCPUs (AMD EPYC)."]}}